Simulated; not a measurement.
{"material": "amorphous Y₀.₇Hf₀.₃O₁.₆₅ on monolayer MoSe₂", "family": "amorphous insulators on monolayer channels", "design": {"channel": "MoSe2", "host": "Y", "guest": "Hf", "share": 0.3, "nitrogen": 0}, "what": "one periodic stack of amorphous Y₀.₇Hf₀.₃O₁.₆₅ and monolayer MoSe₂, with two interfaces", "formula": "Hf13Mo12Y30H8O75Se24", "method": "A stack is periodic, with one perfect trigonal prismatic sheet of 12 formula units between the two faces of a film of the insulator. The film was melted and quenched alone by the learned potential PET-MAD, with every mass set to 25 u, and four hydrogens on each face, which extra anions balance (two H₂O in an oxide). Restraints kept it within 21 Å, the anions apart, and each hydrogen on an anion near its face. That potential, with D3's dispersion, laid the sheet on the film and set the stack's height. Then r²SCAN+rVV10 relaxed its atoms for up to about eight steps at Γ, and r²SCAN at one other k-point lined up the sheet and the film's middle by the potentials at their atoms. The insulator's edges are medians over 6 cells of the glass alone, which PET-MAD quenched and r²SCAN relaxed. They are from PBE0 with 1/ε∞ of exact exchange, in one snapshot of PET-MAD's zero-point and 300 K vibrations. The sheet is cut from the 2H crystal, as r²SCAN+rVV10 relaxes that. Its edges are the free sheet's in HSE06, each moved as spin–orbit coupling moves r²SCAN's. The code is our DFT code, but for the crystal, the spin–orbit shifts and the glass's ε∞, which are VASP's.", "check_against_measurements": {"summary": "This method failed its check, against 20 barriers for holes by photoemission on MoS₂ and WS₂ of one or more layers. A change of insulator was 1.31 eV off (root mean square), where 0.5 was allowed and predicting no change gives 1.28. The values were 1.0 eV off, and the worst, one each of TiO₂ and ZnO, 2.5 eV. Three changes of channel on silica were 0.95 eV off, against 0.57. Six conduction edges by internal photoemission were from 0.4 eV too low to 1.4 eV too high. These figures are from before hydrogen was tethered to the anions in the melt. The channel's gap, which the barrier for electrons subtracts, is unchecked, as are the density, the permittivity and the bonds.", "properties": {}}, "caveats": ["The barriers rest on the dipoles of the film's faces, which the potential and the assumed amount of hydrogen set, and the standard errors leave that out. The potential feels no long-range field, and nothing keeps a film unpolarised. So a stack's barriers are for the film's middle, between faces whose own can differ by 2 eV. An insulator that is grown on a sheet may meet it quite differently, and its screening of the sheet's gap isn't included.", "A stack has a gap if r²SCAN gives it over 0.3 eV at its one k-point. The others are averaged in, and the mean is unsound if they are the majority.", "By our own rule, a cell is partly crystallised if its cations' strongest Bragg peak is over half a perfect crystal's. Glassy ones have 0.15 to 0.4 of it, and some lie between.", "The hybrid's gaps of these glasses can miss those of real films by about 2 eV either way. Silica's is 9.9 eV against a measured 8.9 (Afanas'ev and Stesmans, 2000).", "The quick quench leaves defects in some films, such as molecules of water, or silicon with under four anions."], "this_stack": {"electron_barrier_ev": 2.908, "hole_barrier_ev": 1.189, "r2scan_gap_at_one_k_point_ev": 1.597}, "mean_of_all_stacks": {"electron_barrier_ev": 2.938, "hole_barrier_ev": 1.156, "percent_with_a_gap": 100.0}, "partly_crystallised": false, "strongest_bragg_peak_of_the_cations": 0.446, "closest_pair_across_without_hydrogen": {"atoms": "Se–O", "angstrom": 2.97}, "hydrogens_on_no_anion": 0, "oxygens_with_two_or_more_hydrogens": 0, "quench_ps": 14.1, "structure_from_learned_potential": {"lattice_angstrom": [[11.46, 0.0, 0.0], [-5.73, 9.924, 0.0], [0.0, 0.0, 24.519]], "sites_fractional": [["Mo", 0.1537, 0.6779, 0.0577], ["Se", 0.8204, 0.3434, 0.9905], ["Se", 0.8203, 0.3447, 0.1256], ["Mo", 0.3213, 0.0108, 0.0562], ["Se", 0.9877, 0.6772, 0.9889], ["Se", 0.9871, 0.6783, 0.1248], ["Mo", 0.1556, 0.1798, 0.057], ["Se", 0.819, 0.8447, 0.9903], ["Se", 0.8219, 0.844, 0.1257], ["Mo", 0.3207, 0.511, 0.0585], ["Se", 0.9849, 0.1759, 0.9917], ["Se", 0.9885, 0.178, 0.1253], ["Mo", 0.4865, 0.8441, 0.0595], ["Se", 0.1541, 0.5108, 0.9908], ["Se", 0.1536, 0.5119, 0.1257], ["Mo", 0.4871, 0.3461, 0.057], ["Se", 0.1529, 0.0114, 0.9889], ["Se", 0.1543, 0.0114, 0.122], ["Mo", 0.6534, 0.6778, 0.0583], ["Se", 0.3211, 0.3463, 0.9894], ["Se", 0.3205, 0.3439, 0.1253], ["Mo", 0.819, 0.0097, 0.0588], ["Se", 0.487, 0.6783, 0.9914], ["Se", 0.4871, 0.6772, 0.1267], ["Mo", 0.6538, 0.1774, 0.0582], ["Se", 0.3217, 0.843, 0.9902], ["Se", 0.319, 0.846, 0.1255], ["Mo", 0.8209, 0.5112, 0.0575], ["Se", 0.4893, 0.1789, 0.9896], ["Se", 0.4847, 0.1785, 0.1234], ["Mo", 0.9862, 0.8429, 0.0566], ["Se", 0.6547, 0.5127, 0.9901], ["Se", 0.6539, 0.5114, 0.1248], ["Mo", 0.9872, 0.3453, 0.0582], ["Se", 0.652, 0.0091, 0.992], ["Se", 0.6538, 0.0114, 0.1266], ["O", 0.7792, 0.2709, 0.7285], ["O", 0.6973, 0.7282, 0.4614], ["O", 0.9019, 0.8383, 0.8461], ["O", 0.1063, 0.142, 0.3549], ["O", 0.286, 0.7409, 0.2719], ["Hf", 0.7922, 0.8084, 0.7783], ["Y", 0.1091, 0.0094, 0.427], ["O", 0.1494, 0.4821, 0.6504], ["O", 0.8461, 0.9808, 0.5653], ["O", 0.0203, 0.5201, 0.3871], ["O", 0.8532, 0.0788, 0.4145], ["O", 0.8817, 0.0283, 0.7831], ["O", 0.7741, 0.5403, 0.4658], ["Hf", 0.6889, 0.2715, 0.6619], ["O", 0.4326, 0.3356, 0.7879], ["Y", 0.0032, 0.2566, 0.3739], ["O", 0.2517, 0.1966, 0.6947], ["Y", 0.5153, 0.544, 0.746], ["Y", 0.2466, 0.3572, 0.5098], ["Hf", 0.7304, 0.8272, 0.6224], ["O", 0.7919, 0.9127, 0.6958], ["O", 0.9214, 0.6741, 0.301], ["O", 0.2672, 0.9692, 0.4522], ["O", 0.7822, 0.2599, 0.3732], ["O", 0.6341, 0.6496, 0.6646], ["Y", 0.2396, 0.3211, 0.7968], ["O", 0.1667, 0.6831, 0.8058], ["O", 0.2858, 0.0012, 0.8505], ["Y", 0.6887, 0.5881, 0.2987], ["O", 0.3793, 0.4822, 0.6722], ["O", 0.2778, 0.0305, 0.5602], ["Y", 0.734, 0.853, 0.3891], ["O", 0.5502, 0.104, 0.2402], ["Hf", 0.3414, 0.1263, 0.6365], ["O", 0.6924, 0.4435, 0.6363], ["O", 0.3771, 0.3056, 0.4241], ["Hf", 0.7194, 0.1239, 0.4509], ["O", 0.9645, 0.8312, 0.7383], ["Hf", 0.204, 0.5502, 0.43], ["O", 0.6566, 0.6749, 0.5584], ["O", 0.1627, 0.1414, 0.4978], ["Hf", 0.8317, 0.7017, 0.5216], ["O", 0.5337, 0.3961, 0.5191], ["O", 0.4819, 0.0159, 0.3379], ["O", 0.0666, 0.3143, 0.5647], ["O", 0.013, 0.8555, 0.5042], ["O", 0.4214, 0.8808, 0.5205], ["O", 0.3941, 0.1899, 0.3039], ["O", 0.0117, 0.1356, 0.6392], ["Y", 0.0945, 0.8254, 0.8076], ["O", 0.4526, 0.4951, 0.2703], ["Y", 0.1163, 0.6806, 0.3241], ["Y", 0.726, 0.0575, 0.7402], ["O", 0.165, 0.8821, 0.341], ["Y", 0.7208, 0.3799, 0.54], ["O", 0.1068, 0.3515, 0.446], ["Y", 0.3349, 0.9802, 0.2752], ["O", 0.1474, 0.9605, 0.6482], ["Hf", 0.1898, 0.3231, 0.6532], ["O", 0.5931, 0.7611, 0.7802], ["O", 0.1055, 0.3057, 0.7301], ["O", 0.8988, 0.5842, 0.5577], ["Y", 0.0466, 0.509, 0.5763], ["Y", 0.9492, 0.0506, 0.8661], ["Y", 0.84, 0.6413, 0.6784], ["O", 0.1136, 0.2737, 0.8716], ["O", 0.2515, 0.9375, 0.7452], ["O", 0.3081, 0.2729, 0.5948], ["Y", 0.3583, 0.6573, 0.6336], ["Hf", 0.9802, 0.8658, 0.3103], ["Y", 0.1228, 0.5242, 0.7389], ["O", 0.0314, 0.6415, 0.6954], ["O", 0.5547, 0.83, 0.5988], ["O", 0.1528, 0.6144, 0.4957], ["Hf", 0.876, 0.1644, 0.5886], ["O", 0.1205, 0.962, 0.2477], ["Y", 0.0596, 0.0091, 0.5712], ["Y", 0.6016, 0.2332, 0.3165], ["O", 0.7791, 0.0647, 0.8826], ["Y", 0.4258, 0.1257, 0.7739], ["O", 0.6998, 0.0894, 0.6436], ["Y", 0.2032, 0.8252, 0.5246], ["O", 0.3003, 0.7147, 0.3818], ["O", 0.3754, 0.5484, 0.5636], ["O", 0.8459, 0.3317, 0.6015], ["O", 0.5522, 0.1431, 0.4502], ["O", 0.8878, 0.7917, 0.6073], ["O", 0.5003, 0.2016, 0.692], ["Y", 0.5261, 0.7399, 0.5079], ["Y", 0.3843, 0.637, 0.3133], ["Y", 0.3123, 0.3006, 0.3402], ["O", 0.1998, 0.7196, 0.6026], ["O", 0.3177, 0.5408, 0.783], ["Y", 0.4137, 0.9286, 0.4137], ["O", 0.5955, 0.913, 0.4366], ["Hf", 0.5316, 0.9996, 0.5835], ["O", 0.9288, 0.8614, 0.3891], ["O", 0.2191, 0.4515, 0.3436], ["Y", 0.0404, 0.0419, 0.7157], ["O", 0.1338, 0.0874, 0.8079], ["O", 0.5451, 0.1895, 0.5836], ["Hf", 0.2016, 0.8201, 0.6761], ["Y", 0.3965, 0.1739, 0.4944], ["Hf", 0.8299, 0.4389, 0.4109], ["O", 0.308, 0.7268, 0.709], ["O", 0.3902, 0.96, 0.6411], ["O", 0.379, 0.5619, 0.4566], ["O", 0.6738, 0.4421, 0.3667], ["O", 0.7307, 0.6154, 0.7579], ["O", 0.7139, 0.1006, 0.533], ["O", 0.565, 0.6359, 0.359], ["Y", 0.3969, 0.7727, 0.7891], ["Y", 0.5678, 0.5083, 0.4339], ["O", 0.8275, 0.3329, 0.476], ["O", 0.7894, 0.8201, 0.2973], ["Y", 0.5163, 0.4832, 0.6026], ["O", 0.5321, 0.0006, 0.7786], ["O", 0.6836, 0.4111, 0.2564], ["H", 0.5727, 0.1445, 0.2046], ["H", 0.1023, 0.9888, 0.2129], ["H", 0.4284, 0.4543, 0.2346], ["H", 0.6882, 0.3982, 0.2179], ["H", 0.1039, 0.3362, 0.8946], ["H", 0.2005, 0.0756, 0.8291], ["H", 0.6965, 0.0669, 0.8809], ["H", 0.3051, 0.0139, 0.8889]]}, "structure_after_r2scan": {"lattice_angstrom": [[11.46, 0.0, 0.0], [-5.73, 9.924, 0.0], [0.0, 0.0, 24.519]], "sites_fractional": [["Mo", 0.1645, 0.7557, 0.0598], ["Se", 0.8315, 0.4228, 0.9918], ["Se", 0.832, 0.4233, 0.1272], ["Mo", 0.3321, 0.0901, 0.059], ["Se", 0.9985, 0.7557, 0.9916], ["Se", 0.9977, 0.755, 0.1278], ["Mo", 0.1648, 0.2574, 0.0588], ["Se", 0.8331, 0.9228, 0.9921], ["Se", 0.8318, 0.9224, 0.1276], ["Mo", 0.3319, 0.5904, 0.0594], ["Se", 0.9961, 0.2564, 0.9921], ["Se", 0.9986, 0.2564, 0.1272], ["Mo", 0.4999, 0.9239, 0.06], ["Se", 0.1649, 0.5897, 0.9916], ["Se", 0.1656, 0.5898, 0.1277], ["Mo", 0.4984, 0.4239, 0.0587], ["Se", 0.1641, 0.0891, 0.9913], ["Se", 0.1657, 0.0914, 0.1262], ["Mo", 0.6653, 0.7562, 0.0593], ["Se", 0.3314, 0.4241, 0.9909], ["Se", 0.3316, 0.4233, 0.1267], ["Mo", 0.8315, 0.0891, 0.0594], ["Se", 0.4989, 0.7574, 0.9916], ["Se", 0.4991, 0.7564, 0.1275], ["Mo", 0.6652, 0.2556, 0.0597], ["Se", 0.3322, 0.9224, 0.9922], ["Se", 0.332, 0.9236, 0.1273], ["Mo", 0.8315, 0.5898, 0.0593], ["Se", 0.4991, 0.2564, 0.9912], ["Se", 0.4981, 0.2578, 0.1262], ["Mo", 0.9984, 0.9216, 0.0598], ["Se", 0.6656, 0.5902, 0.9911], ["Se", 0.6647, 0.5897, 0.1271], ["Mo", 0.9986, 0.4236, 0.0597], ["Se", 0.6654, 0.0896, 0.9916], ["Se", 0.6671, 0.0898, 0.1276], ["O", 0.773, 0.246, 0.7272], ["O", 0.6966, 0.7087, 0.4608], ["O", 0.9006, 0.8168, 0.8454], ["O", 0.1052, 0.1277, 0.3567], ["O", 0.2815, 0.7157, 0.27], ["Hf", 0.7887, 0.7857, 0.7773], ["Y", 0.1043, 0.9896, 0.4268], ["O", 0.1496, 0.4617, 0.6501], ["O", 0.8429, 0.9585, 0.5644], ["O", 0.0154, 0.491, 0.3873], ["O", 0.8495, 0.0576, 0.4135], ["O", 0.8736, 0.0061, 0.784], ["O", 0.7733, 0.5195, 0.4648], ["Hf", 0.6852, 0.2491, 0.6603], ["O", 0.4315, 0.3137, 0.7873], ["Y", 0.9997, 0.2397, 0.3741], ["O", 0.2486, 0.1745, 0.6946], ["Y", 0.5136, 0.5215, 0.7455], ["Y", 0.2455, 0.334, 0.5091], ["Hf", 0.7281, 0.8042, 0.6215], ["O", 0.7897, 0.8892, 0.6954], ["O", 0.9126, 0.6369, 0.3021], ["O", 0.2632, 0.9474, 0.4506], ["O", 0.7759, 0.2368, 0.3709], ["O", 0.6304, 0.6279, 0.664], ["Y", 0.2377, 0.2967, 0.7943], ["O", 0.1689, 0.6634, 0.8059], ["O", 0.2816, 0.9811, 0.8494], ["Y", 0.6787, 0.5586, 0.2996], ["O", 0.3763, 0.4577, 0.6721], ["O", 0.2748, 0.0074, 0.56], ["Y", 0.7307, 0.8309, 0.3884], ["O", 0.523, 0.0942, 0.2336], ["Hf", 0.3385, 0.1047, 0.6365], ["O", 0.6922, 0.4232, 0.6355], ["O", 0.3704, 0.2863, 0.4276], ["Hf", 0.7148, 0.1008, 0.4496], ["O", 0.961, 0.8096, 0.7375], ["Hf", 0.2031, 0.5285, 0.4303], ["O", 0.6548, 0.6527, 0.558], ["O", 0.1601, 0.1179, 0.4984], ["Hf", 0.8299, 0.68, 0.5211], ["O", 0.5338, 0.3738, 0.5191], ["O", 0.4811, 0.9859, 0.3334], ["O", 0.0648, 0.2925, 0.5646], ["O", 0.0105, 0.8343, 0.5031], ["O", 0.4197, 0.8613, 0.5189], ["O", 0.3818, 0.1585, 0.3107], ["O", 0.0089, 0.1127, 0.6384], ["Y", 0.0937, 0.8036, 0.8048], ["O", 0.4449, 0.4667, 0.2723], ["Y", 0.1112, 0.6469, 0.3227], ["Y", 0.7212, 0.0333, 0.7375], ["O", 0.1573, 0.8485, 0.3388], ["Y", 0.7214, 0.3601, 0.5394], ["O", 0.1056, 0.331, 0.4465], ["Y", 0.3242, 0.9515, 0.2752], ["O", 0.1448, 0.9375, 0.6484], ["Hf", 0.1867, 0.3011, 0.652], ["O", 0.5896, 0.7373, 0.7796], ["O", 0.1021, 0.2834, 0.729], ["O", 0.9006, 0.5645, 0.5565], ["Y", 0.0468, 0.4875, 0.5758], ["Y", 0.9469, 0.025, 0.8645], ["Y", 0.8401, 0.6209, 0.6779], ["O", 0.1139, 0.2459, 0.8713], ["O", 0.2524, 0.9177, 0.7441], ["O", 0.3056, 0.2504, 0.5946], ["Y", 0.3592, 0.6347, 0.6335], ["Hf", 0.9729, 0.8304, 0.3092], ["Y", 0.1239, 0.5032, 0.7385], ["O", 0.0326, 0.6232, 0.6966], ["O", 0.5528, 0.8089, 0.5979], ["O", 0.153, 0.5939, 0.4956], ["Hf", 0.8735, 0.1421, 0.5879], ["O", 0.1112, 0.9334, 0.2453], ["Y", 0.0575, 0.9866, 0.5712], ["Y", 0.5899, 0.2048, 0.3174], ["O", 0.7705, 0.0259, 0.8916], ["Y", 0.4267, 0.1046, 0.7738], ["O", 0.6978, 0.0673, 0.6424], ["Y", 0.1997, 0.803, 0.5236], ["O", 0.2958, 0.6915, 0.3805], ["O", 0.3745, 0.5265, 0.5632], ["O", 0.8442, 0.3098, 0.6004], ["O", 0.5475, 0.1199, 0.4461], ["O", 0.8859, 0.7697, 0.6065], ["O", 0.497, 0.1789, 0.6912], ["Y", 0.5236, 0.7193, 0.5074], ["Y", 0.3826, 0.616, 0.3139], ["Y", 0.3096, 0.2817, 0.3433], ["O", 0.2003, 0.6984, 0.6022], ["O", 0.3153, 0.5172, 0.7825], ["Y", 0.4096, 0.9059, 0.4117], ["O", 0.5907, 0.8896, 0.4347], ["Hf", 0.5302, 0.9781, 0.5821], ["O", 0.9263, 0.8407, 0.3865], ["O", 0.215, 0.4319, 0.3438], ["Y", 0.0378, 0.0201, 0.7146], ["O", 0.1294, 0.0635, 0.8055], ["O", 0.5443, 0.1682, 0.5827], ["Hf", 0.2041, 0.7993, 0.6749], ["Y", 0.3941, 0.1508, 0.4942], ["Hf", 0.8236, 0.4147, 0.4092], ["O", 0.3093, 0.7064, 0.7086], ["O", 0.3903, 0.9396, 0.6404], ["O", 0.3786, 0.5419, 0.4558], ["O", 0.6608, 0.4132, 0.3673], ["O", 0.7284, 0.5934, 0.7572], ["O", 0.7113, 0.0787, 0.5317], ["O", 0.5605, 0.6133, 0.3594], ["Y", 0.3955, 0.7502, 0.7896], ["Y", 0.5649, 0.487, 0.4353], ["O", 0.8225, 0.3097, 0.4738], ["O", 0.7834, 0.7865, 0.2952], ["Y", 0.5149, 0.4604, 0.6024], ["O", 0.5317, 0.9782, 0.7796], ["O", 0.6646, 0.3813, 0.2537], ["H", 0.5276, 0.1659, 0.2115], ["H", 0.1012, 0.9864, 0.2172], ["H", 0.422, 0.4234, 0.237], ["H", 0.7165, 0.3878, 0.2217], ["H", 0.1082, 0.3128, 0.8929], ["H", 0.196, 0.053, 0.8274], ["H", 0.7048, 0.041, 0.8739], ["H", 0.3011, 0.9969, 0.8878]]}, "definitions": "The barrier for holes is the channel's valence edge less the insulator's, and that for electrons is the insulator's conduction edge less the channel's. By our own rule, the glass's valence edge passes over one filled level for every 20 anions, which in oxides usually puts it 0.2 to 0.7 eV under the highest, and with nitrogen can put it further. Its conduction edge passes over up to as many empty levels that are spread over fewer than ten atoms.", "run_times": ["r²SCAN and HSE06 on the channel in our DFT code, 2 runs (3 to 12 atoms): 10 to 58 s each on 16 vCPUs (AMD EPYC).", "melt, quench and vibrations of the glass with PET-MAD, 6 runs (98 atoms): 1,055 to 2,148 s each on 4 vCPUs (AMD EPYC, Intel Xeon).", "r²SCAN relaxation of the glass in our DFT code, 6 runs (98 atoms): 150 to 453 s each on 16 vCPUs (AMD EPYC, Intel Xeon).", "levels of the glass in our DFT code, once with HSE06 and twice with dielectric-dependent PBE0, 6 runs (98 atoms): 297 to 705 s each on 16 vCPUs (AMD EPYC, Intel Xeon).", "melt and quench of the film with PET-MAD, 16 runs (126 atoms): 687 to 2,467 s each on 4 vCPUs (AMD EPYC, Intel Xeon).", "relaxation of the sheet on the film with PET-MAD and D3, 16 runs (162 atoms): 299 to 613 s each on 4 vCPUs (AMD EPYC, Intel Xeon).", "r²SCAN+rVV10 relaxation of the stack in our DFT code, 16 runs (162 atoms): 86 to 252 s each on 16 vCPUs (AMD EPYC, Intel Xeon)."]}